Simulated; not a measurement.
{"series": "Core levels of the products of the adsorption of SiH3Cl on the metals, nitrides and oxides that meet in selective deposition", "what_changes": "the surface", "about": "These values are gathered from the members' own records, and the series may have further members that aren't given here. A pair of members is compared in the methods that have both. The methods disagree on it if two put it in opposite orders, each by more than any stated margin, and it's otherwise too close to tell if one is within that margin. Signs are counted likewise. A percentage is null where the mean size is within the margin. Agreement between methods doesn't show that they're right.", "quantities": [{"quantity": "Si 2p3/2 binding energy from the Fermi level, in eV", "methods_and_checks": ["Plane-wave PAW DFT in VASP 6.6.1, as the difference of total energies with and without a core hole, corrected on a surface for the hole's periodic images. Each functional takes the same structure, which r²SCAN+rVV10 in our DFT code relaxed, mostly from a learned potential's proposal. Each element's binding energies are tied to one measured line, so the functionals' agreement on their size shows little, and it's their changes between members that test them. The runs have a frozen core, and on our test molecules r²SCAN's 2p shifts of Al, Si, P and S were on average 6 to 7% larger than all-electron PySCF's, by up to 0.6 eV, and some metals' were off by as large a share or more. A small shift whose initial- and final-state parts nearly cancel can be off by a larger one. A member with unlike atoms of an element gives the sort that its note names. Unless the quantity names an element, that atom can be of another element from one member to the next, as the one that binds comes first. Outside metals each face has its own zero, its vacuum level, so a change of binding energy between faces includes that of their potentials, and spectra wouldn't show it as it stands. Members can differ in their site and coverage, and their own records have the known errors."], "members": [{"member": "bare Cu(111)", "note": "2p3/2 of Si in ClH2Si, bonded to 2 H and Cl, and to 3 Cu of the surface; its sort is unchecked against measurements", "r²SCAN": 100.27, "RPBE": 100.28, "PBEsol": 100.29}, {"member": "bare Co(0001)", "note": "2p3/2 of Si in ClH2Si, bonded to 2 H and Cl, and to 3 Co of the surface; its sort is unchecked against measurements", "r²SCAN": 100.33, "RPBE": 100.31, "PBEsol": 100.35}, {"member": "bare Ru(0001)", "note": "2p3/2 of Si in ClSi, bonded to Cl, and to 3 Ru of the surface; its sort is unchecked against measurements", "r²SCAN": 99.77, "RPBE": 99.79, "PBEsol": 99.87}, {"member": "Ru(0001), with a quarter layer of O in hcp hollows (2×2)", "note": "2p3/2 of Si in ClHSi, bonded to H and Cl, and to O and 2 Ru of the surface; its sort is unchecked against measurements", "r²SCAN": 100.31, "RPBE": 100.32, "PBEsol": 100.33}, {"member": "bare Mo(110)", "note": "2p3/2 of Si in SiH2, bonded to 2 H, and to 4 Mo of the surface; its sort is unchecked against measurements", "r²SCAN": 99.1, "RPBE": 99.2, "PBEsol": 99.29}, {"member": "bare W(110)", "note": "2p3/2 of Si in SiH3, bonded to 3 H, and to 3 W of the surface; its sort is unchecked against measurements", "r²SCAN": 99.77, "RPBE": 99.82, "PBEsol": 99.87}, {"member": "bare TiN(100)", "note": "2p3/2 of Si in SiH3, bonded to 3 H, and to N of the surface; its sort is unchecked against measurements", "r²SCAN": 101.7, "RPBE": 101.58, "PBEsol": 101.5}], "agreement": {"margin": 0.1, "all methods": {"on_each_member's_sign": {"agree": 7, "disagree": 0}, "on_each_pair's_order": {"agree": 17, "disagree": 0, "too_close_to_tell": 4}}, "RPBE against r²SCAN": {"on_each_member's_sign": {"agree": 7, "disagree": 0}, "on_each_pair's_order": {"agree": 17, "disagree": 0, "too_close_to_tell": 4}, "mean_difference": 0.00714, "mean_absolute_difference_as_percent_of_the_mean_size": 0.0, "mean_absolute_difference_in_changes_between_members_as_percent_of_their_mean_size": 8.6}, "PBEsol against r²SCAN": {"on_each_member's_sign": {"agree": 7, "disagree": 0}, "on_each_pair's_order": {"agree": 17, "disagree": 0, "too_close_to_tell": 4}, "mean_difference": 0.0357, "mean_absolute_difference_as_percent_of_the_mean_size": 0.1, "mean_absolute_difference_in_changes_between_members_as_percent_of_their_mean_size": 14.9}}}, {"quantity": "shift from free SiH3Cl's Si bonded to 3 H and Cl, in eV", "methods_and_checks": ["Plane-wave PAW DFT in VASP 6.6.1, as the difference of total energies with and without a core hole, corrected on a surface for the hole's periodic images. Each functional takes the same structure, which r²SCAN+rVV10 in our DFT code relaxed, mostly from a learned potential's proposal. Each element's binding energies are tied to one measured line, so the functionals' agreement on their size shows little, and it's their changes between members that test them. The runs have a frozen core, and on our test molecules r²SCAN's 2p shifts of Al, Si, P and S were on average 6 to 7% larger than all-electron PySCF's, by up to 0.6 eV, and some metals' were off by as large a share or more. A small shift whose initial- and final-state parts nearly cancel can be off by a larger one. A member with unlike atoms of an element gives the sort that its note names. Unless the quantity names an element, that atom can be of another element from one member to the next, as the one that binds comes first. Outside metals each face has its own zero, its vacuum level, so a change of binding energy between faces includes that of their potentials, and spectra wouldn't show it as it stands. Members can differ in their site and coverage, and their own records have the known errors."], "members": [{"member": "bare Cu(111)", "note": "2p3/2 of Si in ClH2Si, bonded to 2 H and Cl, and to 3 Cu of the surface; counted from free SiH3Cl's Si bonded to 3 H and Cl; its sort is unchecked against measurements", "r²SCAN": -2.93, "RPBE": -3.08, "PBEsol": -2.78}, {"member": "bare Co(0001)", "note": "2p3/2 of Si in ClH2Si, bonded to 2 H and Cl, and to 3 Co of the surface; counted from free SiH3Cl's Si bonded to 3 H and Cl; its sort is unchecked against measurements", "r²SCAN": -2.71, "RPBE": -2.87, "PBEsol": -2.54}, {"member": "bare Ru(0001)", "note": "2p3/2 of Si in ClSi, bonded to Cl, and to 3 Ru of the surface; counted from free SiH3Cl's Si bonded to 3 H and Cl; its sort is unchecked against measurements", "r²SCAN": -3.24, "RPBE": -3.32, "PBEsol": -2.95}, {"member": "Ru(0001), with a quarter layer of O in hcp hollows (2×2)", "note": "2p3/2 of Si in ClHSi, bonded to H and Cl, and to O and 2 Ru of the surface; counted from free SiH3Cl's Si bonded to 3 H and Cl; its sort is unchecked against measurements", "r²SCAN": -2.53, "RPBE": -2.63, "PBEsol": -2.36}, {"member": "bare Mo(110)", "note": "2p3/2 of Si in SiH2, bonded to 2 H, and to 4 Mo of the surface; counted from free SiH3Cl's Si bonded to 3 H and Cl; its sort is unchecked against measurements", "r²SCAN": -4.31, "RPBE": -4.32, "PBEsol": -3.97}, {"member": "bare W(110)", "note": "2p3/2 of Si in SiH3, bonded to 3 H, and to 3 W of the surface; counted from free SiH3Cl's Si bonded to 3 H and Cl; its sort is unchecked against measurements", "r²SCAN": -3.37, "RPBE": -3.46, "PBEsol": -3.21}, {"member": "bare TiN(100)", "note": "2p3/2 of Si in SiH3, bonded to 3 H, and to N of the surface; counted from free SiH3Cl's Si bonded to 3 H and Cl; its sort is unchecked against measurements", "r²SCAN": -3.65, "RPBE": -3.76, "PBEsol": -3.59}, {"member": "hydroxylated monoclinic HfO₂(-111), with 2.3 terminal OH and 2.3 bridging OH per nm²", "note": "2p3/2 of Si in SiH3, bonded to 3 H, and to 2 O of the surface; counted from free SiH3Cl's Si bonded to 3 H and Cl; its sort is unchecked against measurements", "r²SCAN": -1.41, "HSE06": -1.35, "PBEsol": -1.52}], "agreement": {"margin": 0.1, "all methods": {"on_each_member's_sign": {"agree": 8, "disagree": 0}, "on_each_pair's_order": {"agree": 28, "disagree": 0}}, "PBEsol against r²SCAN": {"on_each_member's_sign": {"agree": 8, "disagree": 0}, "on_each_pair's_order": {"agree": 28, "disagree": 0}, "mean_difference": 0.154, "mean_absolute_difference_as_percent_of_the_mean_size": 6.0, "mean_absolute_difference_in_changes_between_members_as_percent_of_their_mean_size": 15.5}, "RPBE against r²SCAN": {"on_each_member's_sign": {"agree": 7, "disagree": 0}, "on_each_pair's_order": {"agree": 21, "disagree": 0}, "mean_difference": -0.1, "mean_absolute_difference_as_percent_of_the_mean_size": 3.1, "mean_absolute_difference_in_changes_between_members_as_percent_of_their_mean_size": 8.0}}}, {"quantity": "Cl 2p3/2 binding energy from the Fermi level, in eV", "methods_and_checks": ["Plane-wave PAW DFT in VASP 6.6.1, as the difference of total energies with and without a core hole, corrected on a surface for the hole's periodic images. Each functional takes the same structure, which r²SCAN+rVV10 in our DFT code relaxed, mostly from a learned potential's proposal. Each element's binding energies are tied to one measured line, so the functionals' agreement on their size shows little, and it's their changes between members that test them. The runs have a frozen core, and on our test molecules r²SCAN's 2p shifts of Al, Si, P and S were on average 6 to 7% larger than all-electron PySCF's, by up to 0.6 eV, and some metals' were off by as large a share or more. A small shift whose initial- and final-state parts nearly cancel can be off by a larger one. A member with unlike atoms of an element gives the sort that its note names. Unless the quantity names an element, that atom can be of another element from one member to the next, as the one that binds comes first. Outside metals each face has its own zero, its vacuum level, so a change of binding energy between faces includes that of their potentials, and spectra wouldn't show it as it stands. Members can differ in their site and coverage, and their own records have the known errors."], "members": [{"member": "bare Cu(111)", "note": "2p3/2 of Cl in ClH2Si, bonded to Si; its sort is unchecked against measurements", "r²SCAN": 198.89, "RPBE": 198.9, "PBEsol": 198.87}, {"member": "bare Co(0001)", "note": "2p3/2 of Cl in ClH2Si, bonded to Si; its sort is unchecked against measurements", "r²SCAN": 199.43, "RPBE": 199.42, "PBEsol": 199.38}, {"member": "bare Ru(0001)", "note": "2p3/2 of Cl in ClSi, bonded to Si; its sort is unchecked against measurements", "r²SCAN": 199.14, "RPBE": 199.16, "PBEsol": 199.12}, {"member": "Ru(0001), with a quarter layer of O in hcp hollows (2×2)", "note": "2p3/2 of Cl in ClHSi, bonded to Si, and to Ru of the surface; its sort is unchecked against measurements", "r²SCAN": 198.94, "RPBE": 198.98, "PBEsol": 198.99}, {"member": "bare Mo(110)", "note": "2p3/2 of Cl, bonded to 3 Mo of the surface; its sort is unchecked against measurements", "r²SCAN": 199.36, "RPBE": 199.4, "PBEsol": 199.43}, {"member": "bare W(110)", "note": "2p3/2 of Cl, bonded to 3 W of the surface; its sort is unchecked against measurements", "r²SCAN": 199.61, "RPBE": 199.66, "PBEsol": 199.7}, {"member": "bare TiN(100)", "note": "2p3/2 of Cl, bonded to Ti of the surface; its sort is unchecked against measurements", "r²SCAN": 198.75, "RPBE": 198.71, "PBEsol": 198.69}], "agreement": {"margin": 0.1, "all methods": {"on_each_member's_sign": {"agree": 7, "disagree": 0}, "on_each_pair's_order": {"agree": 19, "disagree": 0, "too_close_to_tell": 2}}, "RPBE against r²SCAN": {"on_each_member's_sign": {"agree": 7, "disagree": 0}, "on_each_pair's_order": {"agree": 19, "disagree": 0, "too_close_to_tell": 2}, "mean_difference": 0.0157, "mean_absolute_difference_as_percent_of_the_mean_size": 0.0, "mean_absolute_difference_in_changes_between_members_as_percent_of_their_mean_size": 9.8}, "PBEsol against r²SCAN": {"on_each_member's_sign": {"agree": 7, "disagree": 0}, "on_each_pair's_order": {"agree": 19, "disagree": 0, "too_close_to_tell": 2}, "mean_difference": 0.00857, "mean_absolute_difference_as_percent_of_the_mean_size": 0.0, "mean_absolute_difference_in_changes_between_members_as_percent_of_their_mean_size": 18.6}}}, {"quantity": "shift from free SiH3Cl's Cl bonded to Si, in eV", "methods_and_checks": ["Plane-wave PAW DFT in VASP 6.6.1, as the difference of total energies with and without a core hole, corrected on a surface for the hole's periodic images. Each functional takes the same structure, which r²SCAN+rVV10 in our DFT code relaxed, mostly from a learned potential's proposal. Each element's binding energies are tied to one measured line, so the functionals' agreement on their size shows little, and it's their changes between members that test them. The runs have a frozen core, and on our test molecules r²SCAN's 2p shifts of Al, Si, P and S were on average 6 to 7% larger than all-electron PySCF's, by up to 0.6 eV, and some metals' were off by as large a share or more. A small shift whose initial- and final-state parts nearly cancel can be off by a larger one. A member with unlike atoms of an element gives the sort that its note names. Unless the quantity names an element, that atom can be of another element from one member to the next, as the one that binds comes first. Outside metals each face has its own zero, its vacuum level, so a change of binding energy between faces includes that of their potentials, and spectra wouldn't show it as it stands. Members can differ in their site and coverage, and their own records have the known errors."], "members": [{"member": "bare Cu(111)", "note": "2p3/2 of Cl in ClH2Si, bonded to Si; counted from free SiH3Cl's Cl bonded to Si; its sort is unchecked against measurements", "r²SCAN": -2.52, "RPBE": -2.71, "PBEsol": -2.49}, {"member": "bare Co(0001)", "note": "2p3/2 of Cl in ClH2Si, bonded to Si; counted from free SiH3Cl's Cl bonded to Si; its sort is unchecked against measurements", "r²SCAN": -1.82, "RPBE": -2.01, "PBEsol": -1.8}, {"member": "bare Ru(0001)", "note": "2p3/2 of Cl in ClSi, bonded to Si; counted from free SiH3Cl's Cl bonded to Si; its sort is unchecked against measurements", "r²SCAN": -2.07, "RPBE": -2.19, "PBEsol": -1.99}, {"member": "Ru(0001), with a quarter layer of O in hcp hollows (2×2)", "note": "2p3/2 of Cl in ClHSi, bonded to Si, and to Ru of the surface; counted from free SiH3Cl's Cl bonded to Si; its sort is unchecked against measurements", "r²SCAN": -2.11, "RPBE": -2.22, "PBEsol": -1.99}, {"member": "bare Mo(110)", "note": "2p3/2 of Cl, bonded to 3 Mo of the surface; counted from free SiH3Cl's Cl bonded to Si; its sort is unchecked against measurements", "r²SCAN": -2.26, "RPBE": -2.37, "PBEsol": -2.11}, {"member": "bare W(110)", "note": "2p3/2 of Cl, bonded to 3 W of the surface; counted from free SiH3Cl's Cl bonded to Si; its sort is unchecked against measurements", "r²SCAN": -1.74, "RPBE": -1.88, "PBEsol": -1.67}, {"member": "bare TiN(100)", "note": "2p3/2 of Cl, bonded to Ti of the surface; counted from free SiH3Cl's Cl bonded to Si; its sort is unchecked against measurements", "r²SCAN": -4.8, "RPBE": -4.88, "PBEsol": -4.68}, {"member": "hydroxylated monoclinic HfO₂(-111), with 2.3 terminal OH and 2.3 bridging OH per nm²", "note": "2p3/2 of Cl, bonded to Hf of the surface; counted from free SiH3Cl's Cl bonded to Si; its sort is unchecked against measurements", "r²SCAN": -3.47, "HSE06": -3.46, "PBEsol": -3.41}], "agreement": {"margin": 0.1, "all methods": {"on_each_member's_sign": {"agree": 8, "disagree": 0}, "on_each_pair's_order": {"agree": 26, "disagree": 0, "too_close_to_tell": 2}}, "PBEsol against r²SCAN": {"on_each_member's_sign": {"agree": 8, "disagree": 0}, "on_each_pair's_order": {"agree": 26, "disagree": 0, "too_close_to_tell": 2}, "mean_difference": 0.0812, "mean_absolute_difference_as_percent_of_the_mean_size": 3.1, "mean_absolute_difference_in_changes_between_members_as_percent_of_their_mean_size": 5.0}, "RPBE against r²SCAN": {"on_each_member's_sign": {"agree": 7, "disagree": 0}, "on_each_pair's_order": {"agree": 19, "disagree": 0, "too_close_to_tell": 2}, "mean_difference": -0.134, "mean_absolute_difference_as_percent_of_the_mean_size": 5.4, "mean_absolute_difference_in_changes_between_members_as_percent_of_their_mean_size": 4.8}}}, {"quantity": "shift from the substrate's own line, of a surface atom that the species has changed, in eV", "methods_and_checks": ["Plane-wave PAW DFT in VASP 6.6.1, as the difference of total energies with and without a core hole, corrected on a surface for the hole's periodic images. Each functional takes the same structure, which r²SCAN+rVV10 in our DFT code relaxed, mostly from a learned potential's proposal. Each element's binding energies are tied to one measured line, so the functionals' agreement on their size shows little, and it's their changes between members that test them. The runs have a frozen core, and on our test molecules r²SCAN's 2p shifts of Al, Si, P and S were on average 6 to 7% larger than all-electron PySCF's, by up to 0.6 eV, and some metals' were off by as large a share or more. A small shift whose initial- and final-state parts nearly cancel can be off by a larger one. A member with unlike atoms of an element gives the sort that its note names. Unless the quantity names an element, that atom can be of another element from one member to the next, as the one that binds comes first. Outside metals each face has its own zero, its vacuum level, so a change of binding energy between faces includes that of their potentials, and spectra wouldn't show it as it stands. Members can differ in their site and coverage, and their own records have the known errors."], "members": [{"member": "bare Cu(111)", "note": "2p3/2 of surface Cu bonded to 9 Cu, and to Si of the species; the mean of 1 at -0.19 and 1 at 0.32 in r²SCAN; its sort is unchecked against measurements", "r²SCAN": 0.07, "RPBE": 0.06, "PBEsol": 0.06}, {"member": "bare Co(0001)", "note": "2p3/2 of surface Co bonded to H and 9 Co, and to Si of the species; its own record has a doubt; its sort is unchecked against measurements", "r²SCAN": 0.05, "RPBE": 0.03, "PBEsol": 0.0}, {"member": "bare Ru(0001)", "note": "3d5/2 of surface Ru bonded to H and 9 Ru, and to Si of the species; its sort is unchecked against measurements", "r²SCAN": -0.37, "RPBE": -0.36, "PBEsol": -0.38}, {"member": "Ru(0001), with a quarter layer of O in hcp hollows (2×2)", "note": "3d5/2 of surface Ru bonded to 2 H and 9 Ru, and to Si of the species; its sort is unchecked against measurements", "r²SCAN": -0.2, "RPBE": -0.19, "PBEsol": -0.23}, {"member": "bare Mo(110)", "note": "3d5/2 of surface Mo bonded to 10 Mo, and to Si of the species; its sort is unchecked against measurements", "r²SCAN": -0.25, "RPBE": -0.26, "PBEsol": -0.27}, {"member": "bare W(110)", "note": "4f7/2 of surface W bonded to H and 10 W, and to Si of the species; its sort is unchecked against measurements", "r²SCAN": -0.34, "RPBE": -0.32, "PBEsol": -0.32}, {"member": "bare TiN(100)", "note": "2p3/2 of surface Ti bonded to 5 N, and to Cl of the species; its sort is unchecked against measurements", "r²SCAN": 0.19, "RPBE": 0.15, "PBEsol": 0.15}, {"member": "hydroxylated monoclinic HfO₂(-111), with 2.3 terminal OH and 2.3 bridging OH per nm²", "note": "4f7/2 of surface Hf bonded to 6 O, and to Cl of the species; its sort is unchecked against measurements", "r²SCAN": 0.1, "HSE06": 0.1, "PBEsol": 0.09}], "agreement": {"margin": 0.1, "all methods": {"on_each_member's_sign": {"agree": 5, "disagree": 0, "too_close_to_tell": 3}, "on_each_pair's_order": {"agree": 18, "disagree": 0, "too_close_to_tell": 10}}, "PBEsol against r²SCAN": {"on_each_member's_sign": {"agree": 5, "disagree": 0, "too_close_to_tell": 3}, "on_each_pair's_order": {"agree": 19, "disagree": 0, "too_close_to_tell": 9}, "mean_difference": -0.0188, "mean_absolute_difference_as_percent_of_the_mean_size": 12.1, "mean_absolute_difference_in_changes_between_members_as_percent_of_their_mean_size": 9.7}, "RPBE against r²SCAN": {"on_each_member's_sign": {"agree": 5, "disagree": 0, "too_close_to_tell": 2}, "on_each_pair's_order": {"agree": 15, "disagree": 0, "too_close_to_tell": 6}, "mean_difference": -0.00571, "mean_absolute_difference_as_percent_of_the_mean_size": 8.2, "mean_absolute_difference_in_changes_between_members_as_percent_of_their_mean_size": 9.3}}}]}